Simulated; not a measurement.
{"formula": "BiSb3Se6", "space_group": "P2_1/m", "property": "spin–orbit splittings at the band edges", "method": {"name": "r²SCAN with spin–orbit coupling", "program": "dft", "known_error": "In our tests on 11 semiconductors with no atom heavier than tellurium, r²SCAN's split-off energies were typically 5% under the measured ones (in Carrier and Wei, arXiv:cond-mat/0403409), while its gaps are usually too narrow, and its spin splittings have had only one test against measurement (Sakano et al., arXiv:1205.3005)."}, "notes": ["The bands, and so the gap, were made self-consistent with spin–orbit coupling, with no atom moved.", "The crystal has an inversion, which with time reversal keeps every level twofold, so no band's spins are split.", "Coordinates of k are in the reciprocal axes of the conventional cell.", "The remaining notes are on the crystal's structure and ground state.", "The ground state's band edges weren't searched for again with spin–orbit coupling, so its gap with that may be too wide. The ground state's two gaps alone don't show whether spin–orbit coupling has inverted the bands.", "Without spin–orbit coupling, the gap in r²SCAN+rVV10 of a compound of Pb, Bi or Po can be far wider than the real one, as it is in PbTe and Bi₂Te₃.", "With spin–orbit coupling a gap in r²SCAN+rVV10 is usually too narrow, unless the bands are inverted, so it needn't be nearer the real one than the gap without."], "caution": "Some of these results are doubtful; see the notes after them.", "structure": {"cell": {"a": 11.912, "b": 4.034, "c": 12.282, "beta": 105.68}, "sites": [["Bi", "2e", 0.1757, 0.25, 0.4963], ["Sb", "2e", 0.3521, 0.25, 0.9323], ["Sb", "2e", 0.5865, 0.25, 0.6448], ["Sb", "2e", 0.9426, 0.25, 0.1678], ["Se", "2e", 0.1313, 0.25, 0.9836], ["Se", "2e", 0.2521, 0.25, 0.2946], ["Se", "2e", 0.5859, 0.25, 0.9066], ["Se", "2e", 0.6128, 0.25, 0.4397], ["Se", "2e", 0.7589, 0.25, 0.2428], ["Se", "2e", 0.975, 0.25, 0.6204]], "relaxed_in": "r²SCAN+rVV10", "starting_structure": "a calculated one from the Alexandria database"}, "values": {"r²SCAN_gap_without_the_coupling_eV": 0.6, "r²SCAN_gap_with_the_coupling_eV": 0.35, "valence_top_at": "near k = (0.5, 0.15, −0.5)", "conduction_bottom_at": "near k = (0.26, 0, −0.11)", "valence_spin_splitting_meV": 0, "valence_spin_splitting_coefficient_α_eV_Å": 0, "conduction_spin_splitting_meV": 0, "conduction_spin_splitting_coefficient_α_eV_Å": 0}, "ground_state": {"method": "r²SCAN+rVV10", "program": "dft", "energy_above_hull_meV_per_atom": 23, "magnetic_order": "none"}, "notes_on_the_results": {"notes": ["In so narrow a gap the coupling may have inverted the bands, which this calculation doesn't check.", "Without the coupling, neither edge is a threefold level that lies clear of the other bands, so no split-off energy is given."]}, "run_times": {"this_property": ["r²SCAN single point, 2 runs (20 atoms): 9 s (18 k-points) and 41 s (72 k-points) on 4 vCPUs.", "r²SCAN single point with band energies, 2 runs (20 atoms, 48 k-points): 61 s (bands at 26 k-points) and 90 s (bands at 101 k-points) on 4 vCPUs (Intel Xeon 6975P-C).", "r²SCAN single point with band energies (20 atoms, 48 k-points, bands at 53 k-points): 3 s on one H100 GPU.", "r²SCAN+SOC single point with band energies (20 atoms, 36 k-points, with a search for the band edges over many further k-points): 55 s on 16 vCPUs (AMD EPYC).", "Together these used 28 vCPU-minutes and 3 s of an H100."]}}